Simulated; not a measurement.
{"formula": "Ti6SnBi", "space_group": "Pm-3", "property": "optical response and colour of a metal", "method": {"name": "r²SCAN", "program": "dft", "known_error": "In our tests on 21 metals, its reflectance near 633 nm missed the measured one by 4 percentage points in the median, but by 19 to 28 in copper, TiN and AuAl₂, and in an earlier test by 38 in VN."}, "notes": ["The spectrum is that of independent particles, without local fields or spin–orbit coupling. The free electrons' damping isn't calculated, but taken as 0.1 eV. The transitions between bands are smeared by 0.1 eV, and their lifetimes, which would smooth peaks and dips, are left out.", "A reflectance is a flat surface's at normal incidence, and the colour is that of its mirror reflection in daylight. They and ε are means over polarisations. The film is free-standing and has that mean ε, and the sunlight is AM1.5G. The sphere is far smaller than the wavelength, and a value for a range is a mean over photon energy.", "These are the figures of the magnetic order that is given, and can change much with that order. The plasma energy and colour can be far off if the moments are false.", "The lowest plasmon is taken as the first energy at which ε₁ rises through zero with an ε₂ under 2, or under 5 if that zero is sharp. The strongest peak of energy loss can lie far higher. Over 8 eV ε₁ often grazes zero, so the plasmon can be many eV wide, and another zero could have counted. Its energy hasn't been tested against measurement.", "The remaining notes are on the crystal's structure and ground state.", "r²SCAN can give a metal moments that are too large, or that the real one lacks, and can choose the wrong order."], "values": {"unscreened_plasma_energy_of_free_electrons_eV": 2.65, "lowest_plasmon_eV": 16.66, "interband_onset_eV": null, "reflectance_percent": {"450 nm": 47, "550 nm": 53, "633 nm": 56, "650 nm": 57}, "permittivity_at_633_nm": {"ε1": -1.1, "ε2": 23}, "interband_ε2": {"0.5 eV": 39, "0.75 eV": 46, "1 eV": 37, "1.25 eV": 30, "1.5 eV": 27, "2 eV": 22, "3 eV": 13, "5 eV": 7.8}, "plasmonic_quality_−ε1/ε2_at_633_nm": 0.05, "colour_CIELAB": {"L*": 78, "a*": 2, "b*": 6, "C*": 6}, "sunlight_absorbed_by_an_opaque_piece_percent": 44, "daylight_through_a_10_nm_film_percent": 25, "absorption_of_a_small_sphere_in_water_um2_per_um3": {"400 to 700 nm": 16, "700 to 1350 nm": 4.6}, "mean_interband_ε2_from_800_to_2500_nm": 36}, "structure": {"cell": {"a": 5.292}, "sites": [["Ti", "6f", 0.2454, 0, 0.5], ["Sn", "1a", 0, 0, 0], ["Bi", "1b", 0.5, 0.5, 0.5]], "relaxed_in": "r²SCAN", "starting_structure": "a calculated one from the Open Quantum Materials Database"}, "ground_state": {"method": "r²SCAN", "program": "dft", "energy_above_hull_meV_per_atom": 3, "magnetic_order": "ferromagnetic"}, "notes_on_the_results": {"notes": ["The mean ε₁ first rises through zero at 0.41 eV, but with an ε₂ of 46 that is too damped to count as a plasmon. The lowest zero that is sharp, or has little loss, is the plasmon at 16.66 eV.", "Up to 8 eV, the mean ε₂ of the transitions between bands has local peaks of 46 at 0.7 eV and 11 at 5.9 eV. It is already over 1 at 0.3 eV, the lowest energy that is looked at, so no onset is given. A clear window, in which it stays under 1 just above the plasmon, is looked for only where the plasmon lies under 5 eV.", "The absorption of a small sphere of it in water has no strong, clear peak between 0.5 and 5 eV, but rises to 49 μm² per μm³ by 5 eV. The sphere's plasmon needs ε₁ near −3.5 and a small ε₂."]}, "run_times": {"this_property": ["r²SCAN single point with independent-particle optics (8 atoms, 864 k-points, 128 bands, k·p interpolation between the k-points, spin-polarised): 2.2 min on 4 vCPUs (AMD EPYC)."]}}